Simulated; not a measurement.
{"formula": "MgAu3Al", "space_group": "Pmmm", "property": "relaxed structure and formation energy", "method": {"name": "r²SCAN", "program": "our DFT code", "known_error": "On alloys and other crystals with few anions or none in our tests, it missed measured formation enthalpies by 0.05 eV per atom and volumes by 1.5% on average. Its competing phases and elements may have used any of our builds. Put on one zero, their energies agreed within 0.13 meV per atom in nine of ten, but about one magnetic run in fifty ended in another state."}, "notes": ["A learned potential took the relaxation's first steps, and DFT finished it. No distortion of lower symmetry was looked for, except any that an order of spins or orbitals brings, so the crystal may be unstable against one.", "The values with spin–orbit coupling rest on a further run, with no atom moved. All the others leave it out. In our tests on six compounds, our DFT code and VASP differed by 0.01 eV per atom on average in the coupling's effect on the formation energy.", "The hull is built from a list of measured and predicted phases of these elements, in the same method. Most of those were relaxed by a learned potential and then loosely by DFT, which in a few left the potential's cell as it was.", "In our tests the cohesive energies of 22 transition metals missed by 0.4 eV per atom on average, and a compound carries its elements' errors in proportion.", "The states at the Fermi level are averaged over about 0.1 eV.", "A label such as Au1 counts that element's sites, in the structure's order.", "The formation energy is relative to hcp Mg, fcc Au and fcc Al.", "Our list of phases has no other structure of this formula, so none was compared."], "structure": {"cell": {"a": 3.148, "b": 4.16, "c": 6.909}, "sites": [["Mg", "1a", 0, 0, 0], ["Au", "1d", 0.5, 0, 0.5], ["Au", "2t", 0.5, 0.5, 0.1957], ["Al", "1g", 0, 0.5, 0.5]], "relaxed_in": "r²SCAN", "before_relaxation": {"source": "a calculated one from the Alexandria database", "space_group": "Pmmm", "cell": {"a": 3.211, "b": 4.163, "c": 6.974}, "sites": [["Mg", "1a", 0, 0, 0], ["Au", "1d", 0.5, 0, 0.5], ["Au", "2t", 0.5, 0.5, 0.1958], ["Al", "1g", 0, 0.5, 0.5]]}}, "values": {"formation_energy_eV_per_atom": -0.405, "energy_above_hull_meV_per_atom": 57, "cohesive_energy_eV_per_atom": 3.52, "band_gap_eV": 0.0, "states_at_fermi_level_per_eV_per_atom": 0.27, "unenhanced_sommerfeld_coefficient_mJ_per_K2_per_mol_of_atoms": 0.62, "density_g_per_cm3": 11.78, "volume_Å3_per_atom": 18.1, "magnetic_order": "none", "formation_energy_with_spin_orbit_eV_per_atom": -0.42, "band_gap_with_spin_orbit_eV": 0.0, "states_at_fermi_level_with_spin_orbit_per_eV_per_atom": 0.27, "dimensions_of_bonding": 3, "is_polar": false, "nearest_neighbours_Å": {"Au–Al": 2.61, "Mg–Au": 2.94}, "neighbours": {"Mg": "8 Au at 2.94 Å and 2 Mg at 3.15 Å", "Au1": "4 Al at 2.61 Å and 6 Au (4 at 2.96 and 2 at 3.15 Å)", "Au2": "2 Al at 2.63 Å, 5 Au (1 at 2.70, 2 at 2.96 and 2 at 3.15 Å) and 4 Mg at 2.94 Å", "Al": "8 Au (4 at 2.61 and 4 at 2.63 Å) [cube]"}, "shortest_distances_of_other_pairs_Å": {"Al–Al": 3.15}, "lowest_mixture_of_other_formulas": [{"formula": "Mg2Au6Al", "space_group": "P4_2/mnm", "share_of_atoms": 0.48, "formation_energy_eV_per_atom": -0.443, "structure_is_from": "Alexandria"}, {"formula": "MgAu2Al", "space_group": "P6_3/mmc", "share_of_atoms": 0.373, "formation_energy_eV_per_atom": -0.532, "structure_is_by_analogy": true}, {"formula": "Au7Al4", "space_group": "P2_1/m", "share_of_atoms": 0.147, "formation_energy_eV_per_atom": -0.349, "structure_is_from": "our own calculations"}], "energy_above_that_mixture_meV_per_atom": 57}, "notes_on_the_results": {"notes": ["No lower state came from starting with parallel spins."]}, "run_times": {"relaxation_and_ground_state": ["The learned potential PET-MAD, first guess at the structure, which DFT may not use (5 atoms): 16 s on 4 vCPUs (AMD EPYC).", "Our DFT code, r²SCAN single point, 5 runs (5 atoms): from 6 s (108 k-points, spin-polarised) to 13 s (936 k-points) on 4 vCPUs, summing to 43 s.", "Our DFT code, r²SCAN relaxation (5 atoms, 432 k-points, 7 steps): 17 s on 4 vCPUs (Intel Xeon).", "Our DFT code, r²SCAN relaxation (5 atoms, 936 k-points, 5 steps): 12 s on 16 vCPUs (AMD EPYC).", "Our DFT code, r²SCAN single point with band energies (5 atoms, 504 k-points, bands at 408 k-points): 15 s on 4 vCPUs (AMD EPYC).", "Our DFT code, r²SCAN single point with density of states (5 atoms, 216 k-points, 1,728-point k-mesh for the density of states): 11 s on 4 vCPUs (AMD EPYC).", "Our DFT code, r²SCAN+SOC single point with density of states (5 atoms, 216 k-points, 1,728-point k-mesh for the density of states): 12 s on 16 vCPUs (AMD EPYC).", "Together these used 13 vCPU-minutes."]}}